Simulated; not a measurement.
{"formula": "Ti5NbPt2", "space_group": "P-4m2", "property": "surface energy and work function", "of": {"face": "(0 0 1)", "terminations": ["Ti, with Ti2Pt at 1.24 Å beneath it as cut", "Ti2Pt, with Nb at 1.26 Å beneath it as cut"]}, "method": {"name": "r²SCAN on a slab", "program": "dft", "known_error": "In our r²SCAN tests on four faces of Fe and Ni, work functions were 0.25 to 1.0 eV too low, and Fe's mean surface energy matched measurement; other magnets' are untested."}, "notes": ["The slab was started in the crystal's magnetic order, and no other was tried at the face.", "The surface stress is rough: in our test on one face of a metal, it went from 0.8 to 1.9 N/m with the mesh and the thickness.", "The moments are sizes, for each element's outermost atoms, however deep those lie. Each is within a sphere whose radius is about 0.4 of its atom's shortest bond, so a change in that bond at the face changes the value by that alone.", "The cut breaks 30.9 Ti–Ti (3.04 to 3.10 Å), 23.2 Ti–Pt (2.79 to 2.84 Å) and 3.9 Ti–Nb (2.50 Å) bonds per nm², for the two new faces together.", "The slab's two sides differ, so its energy and stress are their means, and any pair of numbers is in the order of the terminations.", "The slab is bare and stoichiometric. A learned potential (PET-OMat) chose its cut and starting positions, from which r²SCAN relaxed it, with its middle held. A reconstruction may have been missed, and no other thickness was tried.", "The values leave out spin–orbit coupling."], "caution": "Some of these results are doubtful; see the notes after them.", "structure": {"cell": {"a": 5.087, "c": 4.991}, "sites": [["Ti", "1a", 0, 0, 0], ["Ti", "4k", 0.2508, 0.5, 0.2463], ["Nb", "1d", 0, 0, 0.5], ["Pt", "2g", 0, 0.5, 0.7491]], "relaxed_in": "r²SCAN", "starting_structure": "a calculated one from the Open Quantum Materials Database", "slab": {"atoms": 24, "thickness_A": 15.0, "surface_cell": {"a": 5.09, "b": 5.09, "gamma": 90.0}}}, "values": {"mean_surface_energy_J_per_m2": 2.36, "work_function_eV": [3.41, 4.25], "mean_tensile_surface_stress_averaged_over_directions_N_per_m": 2.7, "outer_atoms_move_out_from_slab_middle_A": [{"Ti": -0.05}, {"Ti": -0.13, "Pt": -0.14}], "moment_within_spheres_of_topmost_atoms_μB": [{"Ti": 0.54}, {"Ti": 0.45}], "their_moment_within_spheres_in_the_crystal_μB": [{"Ti": 0.0}, {"Ti": 0.38}]}, "ground_state": {"method": "r²SCAN", "program": "dft", "energy_above_hull_meV_per_atom": 0, "magnetic_order": "antiferromagnetic"}, "notes_on_the_results": {"notes": ["Those differ slightly, which adds to the error of any difference between the runs, and can by itself fail a check.", "Another cut of this face gives 2.43 J/m², as the mean of its two sides.", "Another cut of this face gives 2.41 J/m².", "The remaining notes are on the crystal's structure and ground state.", "DFT often gives a metal weak moments that the real one lacks, so this one's may not be real."]}, "run_times": {"this_property": ["The learned potential PET-OMat, first guess at the structure, which DFT may not use (8 atoms): 10 s on 4 vCPUs (AMD EPYC).", "The learned potential PET-OMat, screening and relaxations of candidate slabs, 3 runs (at most 96 atoms): from 44 s (1 face) to 2.2 min (12 faces) on 16 vCPUs (AMD EPYC), summing to 4.0 min.", "r²SCAN relaxation in a fixed cell, 5 runs (spin-polarised, cell with vacuum): from 2.2 min (24 atoms, 64 k-points, 5 steps) to 13 min (48 atoms, 36 k-points, 5 steps) on 16 vCPUs, summing to 35 min.", "r²SCAN single point, 12 runs (spin-polarised): from 20 s (8 atoms, 1,573 k-points) to 16 min (24 atoms, 88 k-points, cell with vacuum) on 16 vCPUs, summing to 54 min.", "r²SCAN relaxation in a fixed cell (24 atoms, 48 k-points, spin-polarised, cell with vacuum, 5 steps): 13 min on 16 vCPUs (AMD EPYC).", "r²SCAN relaxation in a fixed cell (48 atoms, 24 k-points, spin-polarised, cell with vacuum, 6 steps): 4.9 h on 32 vCPUs (Intel Xeon).", "r²SCAN relaxation in a fixed cell, with its SCF unconverged (48 atoms, 24 k-points, spin-polarised, cell with vacuum): 51 min on 16 vCPUs (Intel Xeon).", "Together these used 198 vCPU-hours.", "These runs were for 7 cuts of its faces together."]}}